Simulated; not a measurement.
{"formula": "CuNbF6", "space_group": "P-31c", "property": "spin–orbit splittings at the band edges", "method": {"name": "r²SCAN with spin–orbit coupling", "program": "dft", "known_error": "In our tests on 11 semiconductors with no atom heavier than tellurium, r²SCAN's split-off energies were typically 5% under the measured ones (in Carrier and Wei, arXiv:cond-mat/0403409), while its gaps are usually too narrow, and its spin splittings have had only one test against measurement (Sakano et al., arXiv:1205.3005)."}, "notes": ["The bands, and so the gap, were made self-consistent with spin–orbit coupling, with no atom moved.", "The crystal has an inversion, which with time reversal keeps every level twofold, so no band's spins are split.", "Coordinates of k are in the reciprocal axes of the conventional cell.", "The remaining notes are on the crystal's structure and ground state.", "r²SCAN puts Cu's and Ag's filled d levels too high, so such a compound's gap is typically 1 to 2 eV too narrow, and can close."], "values": {"r²SCAN_gap_without_the_coupling_eV": 0.89, "r²SCAN_gap_with_the_coupling_eV": 0.86, "valence_top_at": "near k = (0.67, −0.33, 0.29)", "conduction_bottom_at": "M", "valence_spin_splitting_meV": 0, "valence_spin_splitting_coefficient_α_eV_Å": 0, "conduction_spin_splitting_meV": 0, "conduction_spin_splitting_coefficient_α_eV_Å": 0}, "structure": {"cell": {"a": 5.087, "c": 9.7}, "sites": [["Cu", "2c", "1/3", "2/3", 0.25], ["Nb", "2b", 0, 0, 0], ["F", "12i", 0.0195, 0.3159, 0.1159]], "relaxed_in": "r²SCAN", "starting_structure": "a calculated one from the Alexandria database"}, "ground_state": {"method": "r²SCAN", "program": "dft", "energy_above_hull_meV_per_atom": 28, "magnetic_order": "none"}, "notes_on_the_results": {"notes": ["Without the coupling, neither edge is a threefold level that lies clear of the other bands, so no split-off energy is given."]}, "run_times": {"this_property": ["r²SCAN+SOC single point with band energies (16 atoms, 75 k-points, with a search for the band edges over many further k-points): 13 s on 16 vCPUs (AMD EPYC)."]}}